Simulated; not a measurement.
{"formula": "Y6RhSb2", "space_group": "P-62m", "property": "electric field gradients and quadrupole couplings", "method": {"name": "r²SCAN+rVV10", "program": "dft", "known_error": "In our tests on 74 crystals, none a known magnet or with a U, 83 quadrupole couplings lay typically 10% from the measured ones, but small ones can be far off, and in four salts with nearly degenerate d orbitals Fe's Mössbauer splittings were mostly 1.6 to 3 times too large."}, "notes": ["The gradients are for atoms at rest. Vzz is the tensor's principal value of largest size. A coupling is the size of eQVzz/h, for the isotope's tabulated quadrupole moment Q (Stone, IAEA, INDC(NDS)-0833, 2021). A site's number counts its element's sites in the structure's order.", "Spin–orbit coupling is left out, which can move the gradients at and beside Sb. In our tests it moved some heavy elements' by next to nothing, and Bi's in Bi₂Se₃ by over half.", "The gradients are those of the magnetic state, whose order, uneven filling of the orbitals or slight distortion can give a site a gradient or an asymmetry that the structure's symmetry forbids. Where it makes a site's atoms differ, the largest is given. An NQR line leaves out the hyperfine field of that order, which would split it.", "The remaining notes are on the crystal's structure and ground state.", "r²SCAN+rVV10 can give a metal moments that are too large, or that the real one lacks, and can choose the wrong order."], "caution": "Some of these results are doubtful; see the notes after them.", "structure": {"cell": {"a": 8.263, "c": 4.118}, "sites": [["Y", "3f", 0.403, 0, 0], ["Y", "3g", 0.7587, 0, 0.5], ["Rh", "1a", 0, 0, 0], ["Sb", "2d", "1/3", "2/3", 0.5]], "relaxed_in": "r²SCAN+rVV10", "starting_structure": "a calculated one from the Open Quantum Materials Database"}, "values": {"sites": {"Y1": {"Vzz_1e21_V_per_m2": -1.88, "asymmetry": 0.86}, "Y2": {"Vzz_1e21_V_per_m2": -3.48, "asymmetry": 0.71}, "Rh": {"Vzz_1e21_V_per_m2": 10.9, "asymmetry": 0.0}, "Sb": {"Vzz_1e21_V_per_m2": -2.83, "asymmetry": 0.0, "Vzz_axis": "along c", "isotope": "121Sb", "quadrupole_coupling_size_MHz": 37.1, "highest_NQR_line_MHz": 11.1}}}, "ground_state": {"method": "r²SCAN+rVV10", "program": "dft", "energy_above_hull_meV_per_atom": 9, "magnetic_order": "ferromagnetic"}, "notes_on_the_results": {"notes": ["By Löwdin's projections, Sb's p orbital along the axis of Vzz holds 1.33 electrons, and the two across it 1.31 each on average. These counts move charge from anions to cations, so they compare only between sites with like neighbours, and to about 0.03 electron. In our tests an imbalance of under 0.2 electron followed the gradient poorly.", "At Y1, Y2 and Rh, a coarser mesh of k-points may change the gradient by up to a quarter, or by 0.04 × 10²¹ V/m² where it is small.", "Where the asymmetry is near 1, Vzz's sign and axis say little."]}, "run_times": {"this_property": ["r²SCAN+rVV10 single point with electric field gradients, 2 runs (9 atoms, spin-polarised): 84 s (1,024 k-points) and 1.9 min (2,000 k-points) on 16 vCPUs (AMD EPYC).", "r²SCAN+rVV10 single point, 2 runs (9 atoms, 432 k-points, spin-polarised): 39 to 96 s each on 16 vCPUs (AMD EPYC).", "Together these used 89 vCPU-minutes."]}}